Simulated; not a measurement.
{"molecule": "RuI", "what": "The cross section and rate for the ionisation of ruthenium monoiodide by electrons, with its polarisability, in the gas", "formula": "IRu", "about": "Each species is calculated as one molecule in vacuum, in its lowest form found. Molecules are chosen to fill series, and some have never been made.", "series": ["The ions of MI, in the gas", "The ions of RuX, in the gas", "The ions of RuOₙI, in the gas", "The ions of RuIₙ, in the gas", "The ions of RuI(CO)ₙ, in the gas"], "method": {"structure": "The lowest form found of the neutral, a quartet, from starts that the learned potential OrbMol-v2 proposed. It was relaxed in ωB97X-D3(BJ), in PySCF.", "cross_section": "The binary-encounter-Bethe (BEB) model of Kim and Rudd (Phys. Rev. A 50, 3954), a formula with no fitted constant, on the binding and kinetic energies of Hartree–Fock orbitals from PySCF 2.15.1. Those are in def2-TZVP. The highest level is moved to ωB97M-V's vertical ionisation energy, as is any that lies above that, and the others keep Hartree–Fock's energies, which are often too deep. The rates depend strongly on those levels, so they're rougher than the peak. It's the total over all the ions that a collision gives, but leaves out excitation followed by autoionisation. Orbitals of like energies are listed together. Atoms beyond Ne have that basis uncontracted, and SBKJC core potentials, after Huo and Kim (Chem. Phys. Lett. 319, 576). Ionisation from those cores is left out.", "dipole_and_polarisability": "ωB97M-V without its VV10 term, in PySCF, with all electrons in x2c-TZVPPall and diffuse functions. The polarisability is the electronic part alone, from the dipole in small static fields."}, "checks_against_measurements": ["On 1 measured peak cross section of a transition metal's compound, BEB on Hartree–Fock's levels is off by 0.30 Å² (2.0%), but that is too few to judge. BEB on G₀W₀'s levels is off by 9.7%.", "The rates, and the cross sections away from the peak, aren't checked.", "On 16 measured polarisabilities (of hydrides, halides, three metallocenes and OsO4), ωB97M-V is off by a mean of 0.31 Å³ (3.6%), which passes the limit of 6% that was set beforehand, as do its trends. It had no case like this one, so this counts as unchecked."], "doubts": ["Some of these results are doubtful; see the notes after them."], "vertical_ionisation_energy_eV": {"ωB97M-V": 8.0, "PBE0-D3(BJ)": 7.74, "r²SCAN-D4": 7.66, "B2GP-PLYP-D3(BJ)": 7.8, "CCSD(T)": 7.76}, "Hartree–Fock_orbitals_[binding_eV,kinetic_eV,electrons]": [[8.5, 24.9, 2, "moved to the ionisation energy"], [8.6, 18.5, 2], [9.1, 21.3, 1], [10.2, 16.6, 1], [10.9, 53.3, 2], [12.4, 64.4, 2], [13.3, 66.1, 2], [13.4, 58.1, 1], [22.6, 11.1, 2], [56.6, 60.2, 3], [62.6, 59.5, 3], [84.4, 37.2, 1], [89.3, 36.8, 1]], "BEB_cross_section_Å²": {"8 eV": 0.000395, "10 eV": 1.0, "12 eV": 2.46, "15 eV": 4.63, "20 eV": 7.36, "30 eV": 10.3, "50 eV": 11.9, "70 eV": 11.8, "100 eV": 11.0, "200 eV": 8.3, "500 eV": 4.74, "1000 eV": 2.85}, "its_peak": {"eV": 56, "Å²": 11.9}, "BEB_rate_coefficient_for_Maxwellian_electrons_m³_per_s": {"kT = 2 eV": {"value": 1.2e-15, "with_the_methods'_highest_and_lowest_ionisation_energies": [1.2e-15, 1.3e-15]}, "kT = 3 eV": {"value": 6.7e-15, "with_the_methods'_highest_and_lowest_ionisation_energies": [6.7e-15, 7.2e-15]}, "kT = 5 eV": {"value": 3.1e-14, "with_the_methods'_highest_and_lowest_ionisation_energies": [3.1e-14, 3.2e-14]}, "kT = 10 eV": {"value": 1.2e-13, "with_the_methods'_highest_and_lowest_ionisation_energies": [1.2e-13, 1.2e-13]}}, "in_ωB97M-V": {"dipole_moment_D": 4.88, "mean_polarisability_Å³": 15.7}, "atoms_in_ωB97X-D3(BJ)_Å": "Ru 0.000 0.000 0.000; I 0.266 1.113 2.240", "notes_on_the_results": {"doubts": ["Hartree–Fock settled in another electronic state than DFT's, so the sum on its levels is rougher than usual."]}, "run_times": ["ωB97X-D3(BJ) relaxations of a neutral species, with its vibrations, and its single points in four functionals and with spin–orbit coupling, and its ions at that structure, its Hartree–Fock orbitals and its dipole in small fields, in PySCF (2 atoms): 481 s on 4 vCPUs (Intel Xeon).", "ωB97X-D3(BJ) single points of a neutral and its cation, with the neutral's Hartree–Fock orbitals and G0W0 levels, in PySCF (2 atoms): 98 s on 4 vCPUs (Intel Xeon)."]}